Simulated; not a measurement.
{"series": "Wet etching by HCl, with 3 further water molecules: MO(OH)₂–NHMO(OH)₂", "what_changes": "the element M", "about": "These values are gathered from the members' own records, and the series may have further members that aren't given here. A pair of members is compared in the methods that have both. The methods disagree on it if two put it in opposite orders, each by more than any stated margin, and it's otherwise too close to tell if one is within that margin. Signs are counted likewise. A percentage is null where the mean size is within the margin. Agreement between methods doesn't show that they're right.", "quantities": [{"quantity": "the free-energy barrier at 25 °C, in kJ/mol, as the largest rise from the separate reactants, their complex or an intermediate", "methods_and_checks": ["Each cluster is a free molecule, whose name gives the bond that breaks after a dash, or as atoms 1 and 2 of its SMILES, and one step's rate isn't a film's etch rate. The functionals' values are def2-TZVPD single points by PySCF 2.15.1, in SMD water unless another continuum is named, on B3LYP-D4's structures, which a learned potential proposed, and with B3LYP-D4's vibrations. Any CCSD(T) is Psi4 1.11's DLPNO, with MP2's correction to the basis limit and ωB97M-V's solvation. The separate reactants are the cluster alone, and the etchant with its waters, each at 1 mol/L but for water, which is pure. Every method's barrier is along the path whose top is the lowest found by ωB97M-V, though it may start from a minimum beside that path, and every method's highest free energy is on that same path, which needn't be the lowest by the other methods. These calculations missed their check against measurements. ωB97M-V's barriers are 13 kJ/mol (17%) off on average for molecules in water, and order 49 of 53 clearly different pairs rightly, but its differences are about as far off as the measured ones are large. Against films' etch rates it's 27 kJ/mol (30%) off for Si, Ge and their compounds, and 44 (54%) too low for metals' oxides. It orders only 24 of 35 clear pairs of films rightly, and wrongly makes nitride faster than silica in dilute HF, and Ge slower than Si in H₂O₂.", "A metal starts with at most four neighbours here, fewer than it has in many solids, and so may react far more easily than its film. Its levels include its uptake of water, which is taken to be fast, so they aren't like for like with a nonmetal's. It can take up only the case's own few waters, which it shares with any second metal, so it may still have too few.", "The etchant's parts start together, and the cost of bringing them together from a dilute bath is left out."], "members": [{"member": "NbO(OH)₂–NHNbO(OH)₂", "note": "Binding first. Its zero leaves out the coming together of Cl⁻ and H₃O⁺ from a dilute bath, whose free energy is +22 kJ/mol by ωB97M-V at 1 mol/L, from three waters round each.", "ωB97M-V": 32.4, "PBE0-D3(BJ)": 31.4, "r²SCAN-D4": 33.0, "LC-ωPBE-D3(BJ)": 35.1, "ωB97M-V in C-PCM": 31.5}, {"member": "TaO(OH)₂–NHTaO(OH)₂", "note": "Binding first. Its zero leaves out the coming together of Cl⁻ and H₃O⁺ from a dilute bath, whose free energy is +22 kJ/mol by ωB97M-V at 1 mol/L, from three waters round each.", "ωB97M-V": 46.5, "PBE0-D3(BJ)": 43.0, "r²SCAN-D4": 47.3, "LC-ωPBE-D3(BJ)": 51.0, "ωB97M-V in C-PCM": 57.2}], "agreement": {"margin": 4.0, "all methods": {"on_each_member's_sign": {"agree": 2, "disagree": 0}, "on_each_pair's_order": {"agree": 1, "disagree": 0}}, "PBE0-D3(BJ) against ωB97M-V": {"on_each_member's_sign": {"agree": 2, "disagree": 0}, "on_each_pair's_order": {"agree": 1, "disagree": 0}, "mean_difference": -2.25, "mean_absolute_difference_as_percent_of_the_mean_size": 5.7, "mean_absolute_difference_in_changes_between_members_as_percent_of_their_mean_size": 17.7}, "r²SCAN-D4 against ωB97M-V": {"on_each_member's_sign": {"agree": 2, "disagree": 0}, "on_each_pair's_order": {"agree": 1, "disagree": 0}, "mean_difference": 0.7, "mean_absolute_difference_as_percent_of_the_mean_size": 1.8, "mean_absolute_difference_in_changes_between_members_as_percent_of_their_mean_size": 1.4}, "LC-ωPBE-D3(BJ) against ωB97M-V": {"on_each_member's_sign": {"agree": 2, "disagree": 0}, "on_each_pair's_order": {"agree": 1, "disagree": 0}, "mean_difference": 3.6, "mean_absolute_difference_as_percent_of_the_mean_size": 9.1, "mean_absolute_difference_in_changes_between_members_as_percent_of_their_mean_size": 12.8}, "ωB97M-V in C-PCM against ωB97M-V": {"on_each_member's_sign": {"agree": 2, "disagree": 0}, "on_each_pair's_order": {"agree": 1, "disagree": 0}, "mean_difference": 4.9, "mean_absolute_difference_as_percent_of_the_mean_size": 14.7, "mean_absolute_difference_in_changes_between_members_as_percent_of_their_mean_size": 82.3}}}, {"quantity": "the path's highest free energy above the separate reactants at 25 °C, in kJ/mol", "methods_and_checks": ["Each cluster is a free molecule, whose name gives the bond that breaks after a dash, or as atoms 1 and 2 of its SMILES, and one step's rate isn't a film's etch rate. The functionals' values are def2-TZVPD single points by PySCF 2.15.1, in SMD water unless another continuum is named, on B3LYP-D4's structures, which a learned potential proposed, and with B3LYP-D4's vibrations. Any CCSD(T) is Psi4 1.11's DLPNO, with MP2's correction to the basis limit and ωB97M-V's solvation. The separate reactants are the cluster alone, and the etchant with its waters, each at 1 mol/L but for water, which is pure. Every method's barrier is along the path whose top is the lowest found by ωB97M-V, though it may start from a minimum beside that path, and every method's highest free energy is on that same path, which needn't be the lowest by the other methods. These calculations missed their check against measurements. ωB97M-V's barriers are 13 kJ/mol (17%) off on average for molecules in water, and order 49 of 53 clearly different pairs rightly, but its differences are about as far off as the measured ones are large. Against films' etch rates it's 27 kJ/mol (30%) off for Si, Ge and their compounds, and 44 (54%) too low for metals' oxides. It orders only 24 of 35 clear pairs of films rightly, and wrongly makes nitride faster than silica in dilute HF, and Ge slower than Si in H₂O₂.", "A metal starts with at most four neighbours here, fewer than it has in many solids, and so may react far more easily than its film. Its levels include its uptake of water, which is taken to be fast, so they aren't like for like with a nonmetal's. It can take up only the case's own few waters, which it shares with any second metal, so it may still have too few.", "The etchant's parts start together, and the cost of bringing them together from a dilute bath is left out."], "members": [{"member": "NbO(OH)₂–NHNbO(OH)₂", "ωB97M-V": -62.9, "PBE0-D3(BJ)": -39.6, "r²SCAN-D4": -49.2, "LC-ωPBE-D3(BJ)": -64.6, "ωB97M-V in C-PCM": -80.2}, {"member": "TaO(OH)₂–NHTaO(OH)₂", "ωB97M-V": -92.7, "PBE0-D3(BJ)": -66.1, "r²SCAN-D4": -79.2, "LC-ωPBE-D3(BJ)": -93.9, "ωB97M-V in C-PCM": -123.9}], "agreement": {"margin": 4.0, "all methods": {"on_each_member's_sign": {"agree": 2, "disagree": 0}, "on_each_pair's_order": {"agree": 1, "disagree": 0}}, "PBE0-D3(BJ) against ωB97M-V": {"on_each_member's_sign": {"agree": 2, "disagree": 0}, "on_each_pair's_order": {"agree": 1, "disagree": 0}, "mean_difference": 25.0, "mean_absolute_difference_as_percent_of_the_mean_size": 32.1, "mean_absolute_difference_in_changes_between_members_as_percent_of_their_mean_size": 11.1}, "r²SCAN-D4 against ωB97M-V": {"on_each_member's_sign": {"agree": 2, "disagree": 0}, "on_each_pair's_order": {"agree": 1, "disagree": 0}, "mean_difference": 13.6, "mean_absolute_difference_as_percent_of_the_mean_size": 17.5, "mean_absolute_difference_in_changes_between_members_as_percent_of_their_mean_size": 0.7}, "LC-ωPBE-D3(BJ) against ωB97M-V": {"on_each_member's_sign": {"agree": 2, "disagree": 0}, "on_each_pair's_order": {"agree": 1, "disagree": 0}, "mean_difference": -1.45, "mean_absolute_difference_as_percent_of_the_mean_size": 1.9, "mean_absolute_difference_in_changes_between_members_as_percent_of_their_mean_size": 1.7}, "ωB97M-V in C-PCM against ωB97M-V": {"on_each_member's_sign": {"agree": 2, "disagree": 0}, "on_each_pair's_order": {"agree": 1, "disagree": 0}, "mean_difference": -24.3, "mean_absolute_difference_as_percent_of_the_mean_size": 31.2, "mean_absolute_difference_in_changes_between_members_as_percent_of_their_mean_size": 46.6}}}, {"quantity": "the free energy of the whole reaction with the neutral reagent, between separate molecules with no explicit water at 25 °C, in kJ/mol", "methods_and_checks": ["Each cluster is a free molecule, whose name gives the bond that breaks after a dash, or as atoms 1 and 2 of its SMILES, and one step's rate isn't a film's etch rate. The functionals' values are def2-TZVPD single points by PySCF 2.15.1, in SMD water unless another continuum is named, on B3LYP-D4's structures, which a learned potential proposed, and with B3LYP-D4's vibrations. Any CCSD(T) is Psi4 1.11's DLPNO, with MP2's correction to the basis limit and ωB97M-V's solvation. The separate reactants are the cluster alone, and the etchant with its waters, each at 1 mol/L but for water, which is pure.", "Against eight measured equilibria, ωB97M-V's net reactions are 28 kJ/mol (109%) too favourable for the four in which HF replaces a borate's OH, and 6 (47%) off on average for the rest."], "members": [{"member": "NbO(OH)₂–NHNbO(OH)₂", "note": "The form of [NH2][Nb](=[O])([OH])[OH] that is used has NH₃(Nb) and O(Nb) in place of the named form's NH₂(Nb) and OH(Nb), since none was found that is clearly lower by ωB97M-V.", "ωB97M-V": -83.3, "PBE0-D3(BJ)": -86.2, "r²SCAN-D4": -89.8, "LC-ωPBE-D3(BJ)": -85.0, "CCSD(T)": -98.7, "ωB97M-V in C-PCM": -72.0}, {"member": "TaO(OH)₂–NHTaO(OH)₂", "ωB97M-V": -64.0, "PBE0-D3(BJ)": -65.9, "r²SCAN-D4": -67.6, "LC-ωPBE-D3(BJ)": -62.7, "CCSD(T)": -61.2, "ωB97M-V in C-PCM": -65.2}], "agreement": {"margin": 4.0, "all methods": {"on_each_member's_sign": {"agree": 2, "disagree": 0}, "on_each_pair's_order": {"agree": 1, "disagree": 0}}, "PBE0-D3(BJ) against ωB97M-V": {"on_each_member's_sign": {"agree": 2, "disagree": 0}, "on_each_pair's_order": {"agree": 1, "disagree": 0}, "mean_difference": -2.4, "mean_absolute_difference_as_percent_of_the_mean_size": 3.3, "mean_absolute_difference_in_changes_between_members_as_percent_of_their_mean_size": 5.2}, "r²SCAN-D4 against ωB97M-V": {"on_each_member's_sign": {"agree": 2, "disagree": 0}, "on_each_pair's_order": {"agree": 1, "disagree": 0}, "mean_difference": -5.05, "mean_absolute_difference_as_percent_of_the_mean_size": 6.9, "mean_absolute_difference_in_changes_between_members_as_percent_of_their_mean_size": 15.0}, "LC-ωPBE-D3(BJ) against ωB97M-V": {"on_each_member's_sign": {"agree": 2, "disagree": 0}, "on_each_pair's_order": {"agree": 1, "disagree": 0}, "mean_difference": -0.2, "mean_absolute_difference_as_percent_of_the_mean_size": 2.0, "mean_absolute_difference_in_changes_between_members_as_percent_of_their_mean_size": 15.5}, "CCSD(T) against ωB97M-V": {"on_each_member's_sign": {"agree": 2, "disagree": 0}, "on_each_pair's_order": {"agree": 1, "disagree": 0}, "mean_difference": -6.3, "mean_absolute_difference_as_percent_of_the_mean_size": 12.4, "mean_absolute_difference_in_changes_between_members_as_percent_of_their_mean_size": 94.3}, "ωB97M-V in C-PCM against ωB97M-V": {"on_each_member's_sign": {"agree": 2, "disagree": 0}, "on_each_pair's_order": {"agree": 1, "disagree": 0}, "mean_difference": 5.05, "mean_absolute_difference_as_percent_of_the_mean_size": 8.5, "mean_absolute_difference_in_changes_between_members_as_percent_of_their_mean_size": 64.8}}}]}